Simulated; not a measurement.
{"step": "CH3NCH* → CH3NC* + H*", "face": "Cu(111)", "about": "Part of a network of reactions for the thermal atomic layer deposition of Cu on itself. The slab was cut from the crystal at rev-vdW-DF2's lattice (a = 3.608 Å), and is 6.2 Å thick, with its lowest 50% of atoms held. In rev-vdW-DF2's tests of this slab with Cl, CO and an adatom, a finer k-mesh than the energies' moved an energy of adsorption by up to 0.02 eV (1.4%), a wider cell (where the site was the same) by 0.03 eV (2.2%), and more held layers by 0.04 eV (3.0%), where the percentages are of those energies' mean size.", "method": "Plane-wave PAW DFT in our DFT code. rev-vdW-DF2 made the structures and vibrations, from starts that learned potentials proposed, and r²SCAN+rVV10, optB88-vdW and RPBE are single points on those structures. optB88-vdW is close kin to rev-vdW-DF2, so their agreement shows little, and RPBE has no dispersion, so it binds large fragments too weakly. A star marks what is adsorbed. Each fragment is alone in its cell on a clean face, where a film that grows is crowded and rough. Energies are electronic, with no zero-point energy unless they say so. The slab is Cu64, with its lowest 32 atoms held, in a cell of 0.90 nm² by 25 Å, with a dipole correction. Its k-mesh is 2×2 shifted for structures and 4×4 shifted for energies, which are extrapolated from a Gaussian smearing of 0.2 eV. Each energy had a search for lower electronic states. rev-vdW-DF2's also tested for a magnet, and the other methods have spin only where it found one. Wavenumbers are with the slab held still, so by the reduced mass the stretch of a bond to one of its atoms is too low, by up to about half where that atom is much the lighter. Reactants and products are each at their lowest found, and apart, from runs that aren't among those timed here. Atoms count as bonded within 1.22 times the sum of their covalent radii plus 0.1 Å, and hollows of different stacking aren't told apart.", "search": "The learned potential PET-MAD began 18 scans and 40 guesses with the bonds half made, and refined the lowest, which it also tried at 24 other places. Another learned potential climbed from 32 copies of the lowest tops. DFT tried 4 of the lowest paths, and a lower one may exist. Moves between sites and conformers are taken to be faster than the step. One calculator jumped between all these structures, which is the likely cause of any warning on its trajectory's energy.", "known_errors": ["Against 15 barriers of small molecules on Ru, Rh, Ir and NiAl, derived from measurements (three are those of functionals that match molecular beams, one of them RPBE), the mean absolute error was 0.41 eV (46% of the mean size) in rev-vdW-DF2, 0.50 (55%) in r²SCAN+rVV10, 0.35 (39%) in optB88-vdW and 0.16 (18%) in RPBE. On average rev-vdW-DF2 put the 7 from the gas 0.56 eV (77%) too low, the 5 splittings on the surface 0.29 eV (31%) too low and the 3 recombinations 0.28 eV (22%) too high. In rev-vdW-DF2, 29 differences between them of over 0.2 eV (0.87 on average) were 58% off, and 86% had the right sign. So rev-vdW-DF2 missed our pass mark (0.2 eV and 25%, with differences under 50% off and 85% right in sign). RPBE met it. Trends between faces are barely tested. No measured case had a halogen, a precursor or a large ligand, or was on Mo or a silicide.", "A random 162 steps were searched again on PET-MAD alone, about three times as hard and from another seed. In rev-vdW-DF2 its top was over 0.1 eV lower (about 14% of a typical barrier) in 24, and that much higher in 11. Only 10 of the lower ones were converged saddles that lead to the products, and those were at most 0.5 eV lower.", "As a test of the program alone, VASP made r²SCAN+rVV10 single points on the same structures for 1099 steps of smaller fragments without spin. Its barriers differed from our DFT code's by a mean 0.004 eV (0.6% of their mean size), and by at most 0.03."], "outcome": "The top is a saddle that was converged on DFT's forces, with a negative curvature along its mode. DFT relaxations from its two sides gave the structures before and after it. Those could stop at 0.05 eV/Å, so either may be a shelf and no true minimum.", "top_above_the_reactants_eV": {"rev-vdW-DF2": 0.95, "r²SCAN+rVV10": 0.98, "optB88-vdW": 0.99, "RPBE": 0.77, "range": "0.22 eV, 24% of their mean size (0.04 eV without RPBE)"}, "reaction_energy_eV": {"rev-vdW-DF2": 0.08, "r²SCAN+rVV10": 0.04, "optB88-vdW": 0.12, "RPBE": -0.06, "range": "0.18 eV, of values near zero (0.08 eV without RPBE)", "signs": "differ, but only by RPBE's"}, "rates": {"about": "By transition-state theory, at kT/h over the highest in free energy of the top and the two sides, with no tunnelling, diffusion or count of equivalent paths. Where two fragments meet, a constant is per site, and is to be multiplied by both coverages. The adsorbate's atoms vibrate harmonically on a rigid slab, with imaginary modes and those under 50 cm⁻¹ raised to that, which understates the entropy of what is loosely bound.", "°C": [200, 300, 400], "forward": {"rev-vdW-DF2_zero_point_change_to_the_top_eV": -0.18, "rev-vdW-DF2_prefactor_over_the_top_at_300_°C_per_s": "3.2e+13", "log10_rate_constant_per_s": {"rev-vdW-DF2": [5.3, 6.8, 7.9], "r²SCAN+rVV10": [4.9, 6.5, 7.6], "optB88-vdW": [4.8, 6.4, 7.5], "RPBE": [7.1, 8.3, 9.2], "range": [2.3, 1.9, 1.7], "range_without_RPBE": [0.5, 0.4, 0.4]}}, "backward": {"rev-vdW-DF2_zero_point_change_to_the_top_eV": -0.04, "rev-vdW-DF2_prefactor_over_the_top_at_300_°C_per_s": "4.4e+12", "log10_rate_constant_per_s": {"rev-vdW-DF2": [3.8, 5.3, 6.5], "r²SCAN+rVV10": [3.0, 4.7, 5.9], "optB88-vdW": [3.7, 5.3, 6.4], "RPBE": [4.2, 5.7, 6.7], "range": [1.2, 1.0, 0.8], "range_without_RPBE": [0.8, 0.6, 0.6]}}}, "in_rev-vdW-DF2": {"apart": {"CH3NCH*": "C to 2 Cu; N to 1 Cu", "CH3NC*": "C to 3 Cu", "H*": "H to 3 Cu"}, "along_the_path": {"before": {"eV_against_the_top_on_the_structures_mesh": -0.9, "parting_C1–H2_Å": 1.11, "bonded": "C to 2 Cu; N to 1 Cu"}, "top": {"eV_against_the_top_on_the_structures_mesh": 0.0, "parting_C1–H2_Å": 1.35, "bonded": "C to 3 Cu; H to 1 Cu"}, "after": {"eV_against_the_top_on_the_structures_mesh": -0.67, "parting_C1–H2_Å": 3.1, "bonded": "C to 1 Cu; H to 3 Cu"}}, "at_the_top": {"bonds_to_the_slab_Å": {"C1–Cu(s)": [2.01, 2.14, 2.19], "H2–Cu(s)": [1.75]}, "own_bonds_Å": {"C1–H2": 1.35, "C1–N3": 1.25, "N3–C4": 1.44, "C4–H5": 1.1, "C4–H6": 1.11, "C4–H7": 1.1}, "bader_charge_e": -0.38, "bader_charges_e": {"C1": 0.37, "H2": -0.07, "N3": -1.14, "C4": 0.36, "H5": 0.04, "H6": 0.01, "H7": 0.04}, "work_function_eV": {"clean": 5.02, "with_it": 4.41}, "d_band_centre_of_the_bonded_atoms_when_clean_eV": -2.44, "largest_move_of_a_slab_atom_Å": 0.1, "wavenumbers_cm-1": "343i 45 86 110 138 156 215 259 645 742 957 1074 1100 1283 1374 1409 1435 1657 2866 2978 3000", "structure_Å": "C1 0.00 0.00 1.52; H2 -1.01 -0.86 1.26; N3 0.14 0.15 2.75; C4 -0.56 -0.56 3.79; H5 -1.05 0.16 4.46; H6 -1.32 -1.25 3.36; H7 0.17 -1.13 4.38; Cu(s) 1.21 0.70 0.08; Cu(s) -0.01 -1.59 0.02; Cu(s) -1.34 0.76 0.04"}}, "run_times": ["a search for a fragment's poses with the learned potential PET-MAD (71 atoms): 788 s on 16 vCPUs (Intel Xeon).", "a search for a step's saddles with the learned potential PET-MAD (71 atoms): 880 s on 16 vCPUs (Intel Xeon).", "rev-vdW-DF2 search for a saddle and its ends in our DFT code, with the learned potential PET-MAD choosing the steps, 2 runs (71 atoms): 477 to 835 s each on 16 vCPUs (AMD EPYC).", "rev-vdW-DF2 relaxation of a slab in our DFT code (64 atoms): 33 s on 16 vCPUs (AMD EPYC).", "rev-vdW-DF2 single point on a slab in our DFT code, with a search for lower electronic states, 3 runs (64 to 71 atoms): 22 to 872 s each on 16 vCPUs (AMD EPYC, Intel Xeon).", "r²SCAN+rVV10 single point on a slab in our DFT code, with a search for lower electronic states, 2 runs (64 to 71 atoms): 210 to 410 s each on 16 vCPUs (AMD EPYC).", "optB88-vdW single point on a slab in our DFT code, with a search for lower electronic states, 2 runs (64 to 71 atoms): 59 to 73 s each on 16 vCPUs (AMD EPYC, Intel Xeon).", "RPBE single point on a slab in our DFT code, with a search for lower electronic states, 2 runs (64 to 71 atoms): 50 to 111 s each on 16 vCPUs (AMD EPYC, Intel Xeon).", "searches for saddles and their ends with a learned potential, and not DFT (71 atoms): 20 s on one shared H100.", "rev-vdW-DF2 force constants of an adsorbate by finite differences in our DFT code, 2 runs (71 atoms): 507 to 606 s each on 16 vCPUs (AMD EPYC, Intel Xeon)."]}